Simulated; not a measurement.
{"material": "amorphous Al₈₆Mg₁₄ oxide", "nominal_atomic_percent": {"Al": 35.39, "Mg": 5.76, "O": 58.85}, "how_its_cells_were_made": "The learned potential PET-MAD-S 1.6 cooled 6 melts of about 102 atoms (starting temperature 3100 to 3500 K) at 68 to 77 K/ps, with its pressure corrected to DFT's, to 45% of their starting temperature, and then to 300 K in a few ps. VASP, in r²SCAN+rVV10 without spin, then relaxed each glass's atoms and volume at 0 K. Springs kept the hot anions from pairing. So fast a quench leaves more disorder than a real glass has, and the composition may really crystallise or unmix.", "cell": "Number 1 of 6. One cell's values scatter about the glass's.", "atoms_in_the_cell": {"Al": 36, "Mg": 6, "O": 60}, "structure": {"method": "A learned potential's quench, last relaxed in r²SCAN+rVV10 by our DFT code.", "cubic_cell_side_angstrom": 10.208, "positions_angstrom": {"Al": [[7.89, 6.49, 0.89], [0.33, 2.17, 9.63], [7.26, 0.44, 4.11], [2.94, 6.45, 8.58], [6.99, 0.73, 8.98], [9.89, 4.16, 7.3], [7.88, 3.74, 10.03], [6.48, 4.44, 2.57], [1.06, 1.15, 7.09], [9.42, 2.6, 5.13], [10.17, 6.21, 9.17], [7.85, 8.4, 7.49], [4.0, 6.22, 1.25], [10.17, 9.29, 2.15], [3.02, 0.96, 9.85], [5.94, 5.96, 8.64], [3.52, 3.75, 9.53], [7.19, 4.86, 5.56], [3.19, 1.34, 3.17], [3.12, 8.47, 4.98], [9.55, 4.84, 2.95], [7.3, 9.54, 1.64], [3.97, 4.64, 6.91], [9.15, 1.86, 2.21], [2.95, 9.46, 7.87], [5.52, 2.65, 8.12], [2.94, 9.11, 1.94], [1.15, 5.71, 5.49], [5.08, 2.53, 4.72], [9.61, 9.42, 9.48], [0.58, 7.92, 6.98], [2.0, 3.75, 1.57], [1.13, 6.57, 1.33], [5.48, 10.15, 6.34], [8.82, 7.31, 4.59], [2.02, 3.04, 4.88]], "Mg": [[5.3, 8.47, 10.06], [3.73, 5.77, 3.84], [5.6, 1.83, 1.21], [0.06, 10.13, 4.74], [5.81, 7.56, 3.04], [5.68, 7.18, 6.09]], "O": [[4.45, 7.41, 4.53], [9.99, 5.95, 4.25], [1.63, 6.24, 9.84], [9.53, 8.59, 3.62], [3.47, 4.47, 0.91], [1.7, 7.44, 5.42], [9.08, 7.89, 6.23], [2.9, 4.74, 5.28], [7.18, 5.43, 9.9], [5.07, 4.31, 8.67], [4.19, 6.37, 7.2], [9.26, 3.17, 3.43], [7.17, 2.51, 8.92], [7.61, 1.05, 2.44], [3.37, 1.94, 4.94], [2.07, 2.86, 3.06], [6.76, 3.37, 1.23], [7.27, 6.45, 4.63], [6.78, 9.18, 3.34], [5.71, 0.87, 7.79], [0.64, 3.97, 5.63], [0.64, 0.43, 9.59], [1.91, 2.71, 0.05], [3.72, 9.55, 9.44], [5.91, 1.02, 5.05], [0.62, 4.81, 1.78], [8.49, 3.78, 6.15], [4.4, 6.58, 9.73], [2.56, 1.02, 7.99], [3.88, 9.37, 6.35], [0.15, 2.47, 7.88], [4.38, 2.17, 9.65], [0.2, 0.72, 2.69], [4.3, 8.08, 1.64], [1.34, 8.42, 1.53], [9.73, 7.89, 8.59], [8.29, 9.95, 8.4], [8.01, 5.38, 2.3], [6.29, 3.9, 4.3], [2.13, 7.93, 7.97], [0.84, 1.68, 5.38], [0.43, 5.91, 7.2], [2.83, 9.67, 3.67], [9.38, 4.58, 8.99], [6.58, 7.7, 8.56], [9.24, 2.57, 0.56], [5.22, 5.67, 2.47], [0.79, 9.69, 6.63], [8.63, 1.01, 5.02], [6.86, 7.82, 1.22], [3.09, 0.62, 1.45], [6.34, 0.13, 0.31], [6.65, 8.9, 6.24], [8.94, 9.43, 0.91], [2.67, 4.54, 8.16], [2.57, 6.3, 2.38], [4.98, 3.23, 6.46], [4.78, 2.13, 2.93], [6.61, 5.61, 6.98], [9.61, 6.73, 0.66]]}}, "density": {"method": "The volume that VASP's r²SCAN+rVV10 gave after the learned potential's quench.", "known_error": "It was 4% from the measured density (root mean square) in 45 oxide glasses and dense films.", "g_per_cm3": 3.24}, "thermal_conductivity": {"method": "Calculated by the harmonic theory of Allen and Feldman, in r²SCAN+rVV10 without spin, by our plane-wave PAW DFT code. That relaxed the cell's atoms again at its volume, to 0.003 eV/Å, and found its force constants by perturbation theory, at 500 eV and Γ. They were interpolated to 4×4×4 wavevectors, with the long-ranged forces of the Born charges. A mode's diffusivity sums its couplings to the others by the heat flux, and we gave that sum's delta function a Gaussian's standard deviation of 1.5 meV, which is four spacings of the lower half of the modes. The modes have Bose–Einstein statistics, and the structure is frozen at every temperature. Anharmonicity, the long free paths of sound waves, any electrons' heat and a film's interfaces are left out.", "known_error": "It usually reads low, and it failed its check on films. For about 55 bulk oxide glasses at room temperature, it gave a median 0.8 of the measured value, and 0.65 to 1.1 for eight in ten. About a quarter of those were measured as diffusivities, which we multiplied by our own heat capacities. For 19 oxide and nitride films the median was 0.8 too, but that range was 0.5 to 1.6, and it predicted the changes between one laboratory's films no better than assuming none. In–Zn and In–Ga–Zn oxides read 0.45 to 0.75, and no oxide of Hf or Zr could be checked. Other temperatures are nearly unchecked, and the cold values can be much lower still, as Si₃N₄'s was at 100 K.", "cautions": ["Some of these results are doubtful; see the notes after them."], "at_300_k_w_per_m_k": 1.63, "along_x_y_and_z_at_300_k_w_per_m_k": [1.47, 1.73, 1.69], "by_temperature_w_per_m_k": {"100 K": 0.606, "150 K": 0.979, "200 K": 1.27, "250 K": 1.48, "300 K": 1.63, "400 K": 1.83, "500 K": 1.94, "600 K": 2.01}, "notes_on_the_results": {"cautions": ["In this cell, halving or doubling the Gaussian changes the value at 100 K by 13%."]}}, "dielectric_response": {"method": "Perturbation theory in r²SCAN+rVV10 by our DFT code, on a shifted 2×2×2 mesh, with the ions' part from the harmonic modes at Γ. One soft mode can dominate that part in a cell.", "known_error": "These weren't themselves checked against measurements. In 356 oxide cells both constants were a median 2% above those of a method in VASP, whose static constant erred by about 25% against measured oxides. That one was 1.6 to 1.8 times too high for five of nine films with much La or Zr, and only 0.4 to 0.6 of the four highest measured constants, those of Nb₂O₅, SrTa₂O₆, LaLuO₃ and a bismuth borate.", "electronic_dielectric_constant": 2.87, "static_dielectric_constant": 8.92, "mean_born_charges_e": {"Al": 2.75, "Mg": 2.04, "O": -1.86}}, "run_times": ["r²SCAN+rVV10 relaxation, perturbation theory with a field and Allen–Feldman sums in our DFT code (102 atoms): 407 s on 16 vCPUs (AMD EPYC)."]}